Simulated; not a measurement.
{"formula": "Ba2Mg3", "space_group": "Fdd2", "property": "Bader charges", "method": {"name": "r²SCAN, with Bader's analysis of the density", "program": "our DFT code", "known_error": "In our tests on over 100 crystals, our DFT code's and VASP's mean charges of an element differed by 0.01 e in the median, and by about 0.3 e at most, in perchlorates, where our DFT code's match a calculation with all the electrons."}, "notes": ["Sites are numbered by element in the order of the structure's list, and are given only where an element's atoms differ by 0.05 e or more.", "A Bader charge is not an oxidation state: in a salt it's usually smaller, and in an alloy it also counts how the atoms share the space.", "Our own script averages the atoms' charges, and gives any maximum of the density on a bond between two like atoms of a non-metal or metalloid to those atoms.", "Electrons between the atoms, as in an electride, count as an atom's unless the density has a maximum there."], "structure": {"cell": {"a": 11.562, "b": 19.65, "c": 6.961}, "sites": [["Ba", "16b", 0.0832, 0.203, 0], ["Mg", "8a", 0, 0, 0.247], ["Mg", "16b", 0.0834, 0.1252, 0.4962]], "relaxed_in": "r²SCAN", "starting_structure": "a calculated one from the Alexandria database"}, "values": {"mean_charges_e": {"Ba": 0.98, "Mg": -0.65}, "charges_of_unlike_sites_e": {"Mg1": -0.31, "Mg2": -0.83}, "mean_basin_volumes_Å3": {"Ba": 37.5, "Mg": 40.9}}, "ground_state": {"method": "r²SCAN", "program": "our DFT code", "energy_above_hull_meV_per_atom": 62, "magnetic_order": "none"}, "run_times": {"this_property": ["Our DFT code, r²SCAN single point with Bader charges (10 atoms, 240 k-points): 47 s on 4 vCPUs (AMD EPYC)."]}}